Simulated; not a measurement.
{"formula": "Ti2BrCl3", "space_group": "Pmn2_1", "property": "band gap", "method": {"name": "HSE06, without phonons or spin–orbit coupling", "program": "dft", "known_error": "In our tests on 44 magnetic insulators of 3d metals, HSE06 missed the measured gap, mostly an edge of absorption, by 0.7 eV on average, and was usually too wide."}, "notes": ["The least direct gap is taken within one spin.", "Excitations within a partly filled d shell can absorb light far below this gap.", "Coordinates of k are in the reciprocal axes of the conventional cell.", "The remaining notes are on the crystal's structure and ground state.", "r²SCAN+U+rVV10 can choose the wrong magnetic order, or give one to a crystal that really has none."], "caution": "The crystal's structure or ground state is in some doubt; see the notes after the results.", "values": {"band_gap_eV": 2.59, "gap_type": "indirect", "valence_top_at": "zone-boundary point k = (0.5, 0, 0.5)", "conduction_bottom_at": "Γ", "least_direct_gap_eV": 2.81, "least_direct_gap_at": "Γ", "sizes_of_the_largest_moments_within_atomic_spheres_μB": {"Ti": 1.54}}, "structure": {"cell": {"a": 3.768, "b": 6.473, "c": 11.919}, "sites": [["Ti", "2a", 0, -0.0852, -0.0009], ["Ti", "2a", 0, 0.5805, 0.5], ["Br", "2a", 0, 0.2531, 0.8666], ["Cl", "2a", 0, 0.2478, 0.3832], ["Cl", "2a", 0, 0.5802, 0.1153], ["Cl", "2a", 0, 0.9176, 0.6138]], "relaxed_in": "r²SCAN+U+rVV10 (U = 1.4 eV on Ti)", "starting_structure": "a calculated one from the Open Quantum Materials Database"}, "ground_state": {"method": "r²SCAN+U+rVV10", "program": "dft", "energy_above_hull_meV_per_atom": 4, "band_gap_eV": 2.07, "magnetic_order": "ferrimagnetic"}, "notes_on_the_results": {"notes": ["Both edges belong to the spin of the negative moments.", "The remaining notes are on the crystal's structure and ground state.", "The crystal's relaxation moved far from the starting structure.", "Its opposed Ti moments are equal, as in an antiferromagnet, and it counts as ferrimagnetic only because no symmetry relates their sites."]}, "run_times": {"this_property": ["HSE06 single point with band energies (12 atoms, 30 k-points, bands at 8 k-points, spin-polarised): 45 s on 16 vCPUs (AMD EPYC)."]}}